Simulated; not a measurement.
{"formula": "Pt2Cu", "space_group": "Cmcm", "property": "orbital make-up of the electronic states", "method": {"name": "r²SCAN, with Löwdin's projections of the states", "program": "our DFT code", "known_error": "In our tests on 61 crystals, our DFT code and VASP agreed within 0.05 eV on a centre and 1 point on a share nine times in ten, but another choice of orbitals often changes a share by 10 to 60% of itself, and typically moves a centre by 0.1 eV, or by 0.3 for an early metal's d and 0.7 for a metal's p."}, "notes": ["Our DFT code projects the states on free atoms' orbitals, made orthogonal by Löwdin's method, and our own script averages over energy, so counts and shares are approximate.", "A shell's centre is the mean energy of the middle 80% of its filled states, over all its element's atoms, and its marks are the means around their 10% and 90% points. Its count includes its share of the bonds, so a formally empty shell has one too.", "Energies are from the Fermi level, and states are counted down to −12 eV. A shell may have gaps between its marks, so its centre is a mean and needn't be a level. Weight in a distant band can pull a mark far out, and the centre too.", "Densities of states are of both spins, and are converged to about 5%, except beside narrow peaks and in dips. Those at the Fermi level are averaged over about 0.1 eV, so beside a steep edge they take in its tail.", "The rest of the states lies in shells that aren't named, such as most elements' outer s, or in no orbital, as between the atoms. Most metals' empty p shells aren't projected on, so their neighbours' counts and shares take in part of that weight.", "These states are calculated without spin–orbit coupling, which would split Pt 5d."], "structure": {"cell": {"a": 3.79, "b": 11.561, "c": 3.877}, "sites": [["Pt", "4c", 0, 0.0788, 0.25], ["Pt", "4c", 0, 0.7539, 0.25], ["Cu", "4c", 0, 0.4184, 0.25]], "relaxed_in": "r²SCAN", "starting_structure": "a calculated one from the Alexandria database"}, "values": {"filled_shells": {"Pt 5d": {"electrons_per_atom": 9.0, "centre_eV": -3.23, "lower_mark_eV": -5.8, "upper_mark_eV": -0.6}, "Cu 3d": {"electrons_per_atom": 9.7, "centre_eV": -2.3, "lower_mark_eV": -4.1, "upper_mark_eV": -0.9}}, "states_at_the_fermi_level_per_eV_per_atom": 0.66, "mean_states_per_eV_per_atom_in_ranges_from_the_fermi_level": {"−1.5 to 0 eV": 1.54, "−0.3 to 0 eV": 1.32, "0 to 0.3 eV": 0.49, "0 to 1.5 eV": 0.4}, "shares_at_the_fermi_level_percent": {"Pt 5d": 74, "Cu 3d": 16, "the rest": 11}, "states_at_the_fermi_level_per_eV_per_atom_of_its_element": {"Pt 5d": 0.73, "Cu 3d": 0.32}}, "ground_state": {"method": "r²SCAN", "program": "our DFT code", "energy_above_hull_meV_per_atom": 27, "magnetic_order": "none"}, "notes_on_the_results": {"notes": ["Within 1.5 eV of the Fermi level the density of states, per eV and atom and averaged over about 0.1 eV, is highest (1.75) at −0.30 eV. Within 1.5 eV of the Fermi level it is lowest (0.25) at the upper end of that range."]}, "run_times": {"this_property": ["Our DFT code, r²SCAN single point with density of states (6 atoms, 900 k-points, 5,508-point k-mesh for the density of states): 27 s on 16 vCPUs (Intel Xeon)."]}}